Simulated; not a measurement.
{"reaction": "[Co(H₂O)₆]³⁺ + C₆H₄N₃⁻ ⇌ [Co(C₆H₅N₃)(OH)(H₂O)₄]²⁺ + H₂O", "what": "Binding of C₆H₄N₃⁻, to give Co(III) with 1 × benzotriazole, at a net charge of +2", "ligand": {"name": "benzotriazole", "as_a_neutral_molecule": "C₆H₅N₃", "SMILES_without_its_movable_protons,_and_with_its_donors_numbered": "c12ccccc1[n-:1][n:2][n:3]2"}, "about": "An equilibrium in water at 25 °C and infinite dilution, of the sort that decides what wet etches, cleans and polishes dissolve and keep in solution. A complex here has one central atom, and is given in its lowest form found, with whatever number of bound waters that has. Ions and ligands are crossed to fill series, so many of these species would really precipitate, polymerise or react further, or form too slowly to be seen, and none of that is considered.", "series": ["Binding of C₆H₄N₃⁻, to give M(III) with 1 × benzotriazole, at a net charge of +2", "Binding of L, with a charge of −1, to give Co(III) with 1 × L, at a net charge of +2", "Binding of C₆H₄N₃⁻, to give Co(III) with n × benzotriazole, at a net charge of +3 − n"], "method": {"solvent": "There are two models of the water, both inside a continuum. The fuller one gives each solute 12 explicit outer waters, beyond any that are bound to its centre. The other has no outer waters. The continuum has no hydrogen bonds, and hydrates small or highly charged ions too weakly, so without outer waters a reaction that neutralises charge is often too favourable by many powers of ten.", "structures": "The learned potential OrbMol-v2, with a cheap continuum and corrections from DFT, searched the number of bound waters, the donors, the protons' places, the shape and the conformation. The lowest forms were then relaxed in B3LYP-D4 by PySCF, in C-PCM water with SMD's radii, with def2-SVP on H to F, def2-TZVP on heavier atoms (less the main groups' f functions), and diffuse functions on N, chalcogens and halogens. They were ranked by their free energy in ωB97M-V, the main method, less 8 kJ/mol for each bound water, which is our estimate of its gain from outer waters. The lowest was given outer waters, as were any close second and any likely form with one or two more bound waters, which may last only among outer ones. The lowest of those was then taken, by that method and the potential's vibrations, or by DFT's own where those were in doubt. It's used in every method. The model with no outer waters uses the form from which that cluster was begun, which needn't be its own lowest. Except under its clusters, a species is described below as it is with no outer waters.", "outer_waters": "The learned potential searched about 250 arrangements of the outer waters on that form, and B3LYP-D4 relaxed the whole of the likeliest cluster in which the solute keeps its protons and ligands. Its vibrations are from one-sided differences of DFT's forces, less the potential's estimate of their anharmonic error. A solute X has the chemical potential of X(H₂O)₁₂, less that of (H₂O)₁₂ at a twelfth of the liquid's concentration. One minimum so stands for the liquid's many arrangements. Bound waters may come off as it relaxes, which leaves more than 12 outer ones, and those further ones are subtracted at water's own chemical potential. The solute's conformation isn't searched again among the waters, so it may keep an inner hydrogen bond that they would really open. A free ligand, or an ion with only water's ligands, usually has the mean of two or three independent searches. Any CCSD(T) value with outer waters is ωB97M-V's, plus what CCSD(T) changes in the reaction without them, in which each proton is for this counted as H₃O⁺ less H₂O. There is none if a species has another form among the waters.", "free_energies": "All methods share the terms for nuclear motion: a rigid rotor with B3LYP-D4's unscaled harmonic vibrations, from differences of its forces, with Grimme's free-rotor entropy for modes under about 100 cm⁻¹. Small imaginary wavenumbers, which waters' nearly free turns often give, count as real. The terms include the spin's multiplicity and the symmetry number, which for a complex and its clusters is that of its donors on the nearest ideal polyhedron, halved if it's chiral and its ligand isn't. A linear complex has the whole molecule's, if that is larger. Other forms, conformers and orbital degeneracy aren't counted. Solutes are at 1 mol/L, and water is the pure liquid.", "stand_ins": "So it searched again, with a closed-shell element standing in for the centre, for the forms of [Co(C₆H₅N₃)(OH)(H₂O)₄]²⁺. DFT relaxed both results with the real element, and the second was taken if it was clearly lower or a new form.", "energies": "Final energies are single points by PySCF, in the def2-TZVPD basis with density fitting, in SMD's continuum of water at 25 °C, with SMD18's radii for Br and I and at least 2 Å for each metal. Elements past Kr have def2's scalar-relativistic core potentials, and there is no other relativity, no spin–orbit coupling and no counterpoise correction. The second continuum is C-PCM, with 1.2 times the van der Waals radii (1.32 Å for H, and at least 2.4 Å for metals) and no surface tensions. The values in a vacuum are on the same structures. There most ions with two or more negative charges don't bind their last electrons, which only the basis holds in.", "water": "With outer waters, a water molecule's chemical potential is the step from (H₂O)₁₂ to (H₂O)₁₃, by the means of about 16 searches of each. Without them, it's that of one molecule in the continuum, at 55.34 mol/L.", "properties": "Charges, spins and Wiberg's bond orders are of ωB97M-V's orbitals in SMD, in intrinsic atomic orbitals that are built on the free atoms' Hartree–Fock orbitals. The frontier levels are that calculation's too, where the lowest empty one is often a diffuse state, and the dipole is about the centre of mass.", "tests": "Of 464 species that were searched again with twice the starts, 13 came out over 14 kJ/mol lower with outer waters, which is 2.5 powers of ten in a constant, and 13 as much higher. The largest fall was 25 kJ/mol. Of 925 searches of outer waters on ions that had several, 1 ended over 25 kJ/mol above their middle one, or the lower of two. Such a stray is left out, but wouldn't be noticed in a complex with a ligand, which nearly always has only one. In 189 reactions with no outer waters, ωB97M-V/def2-QZVPPD was 2.9 kJ/mol from the main method on average (4.2% of their free energies' mean size). In 189 reactions with no outer waters, ωB97M-V by Psi4 was 0.9 kJ/mol from the main method on average (1.3% of their free energies' mean size).", "runs": "The runs below include those on rival forms, whose warnings needn't apply to the forms that are used."}, "results": [{"model": "with 12 outer waters", "equation": "[Co(H₂O)₆]³⁺ + C₆H₄N₃⁻ ⇌ [Co(C₆H₅N₃)(OH)(H₂O)₄]²⁺ + H₂O", "known_error": "Against 553 binding constants that were measured, or follow from measured constants, ωB97M-V's values with 12 outer waters were 2.5 powers of ten off on average (50% of their mean size), with a mean error of +1.8. The other methods' average misses were: PBE0-D3(BJ) 3.3, r²SCAN-D4 2.9, CCSD(T) 2.5 (on 131). Between like-charged cases that differ only in the ion or the ligand, the 2741 changes were off by 67% of their measured mean size, and 92% of the 1754 of a power of ten or more had the right sign. Within one oxidation state, the 2708 changes were off by 67% of their measured mean size, and 92% of the 1736 of a power of ten or more had the right sign. The check of ωB97M-V, whose marks were 2 powers of ten, 50% and 85%, was missed. For the 270 with a ligand that we class, like this one, as binding by one donor, the mean error was +0.3, with a standard deviation of 1.9. For the 51 with this case's charges, the mean error was +0.3, with a standard deviation of 2.1. For the 2 with this ion, the mean error was +4.0. Too few have this ligand to give an error for those.", "scatter": "Independent searches of one solute's outer waters scatter by about 6 kJ/mol, which here is a standard deviation of about 1.3 in the value.", "log₁₀ K of binding": {"ωB97M-V": 10.4, "PBE0-D3(BJ)": 9.9, "r²SCAN-D4": 10.5}, "agreement": "The 3 methods agree in sign, and span 0.6, or 6% of ωB97M-V's value. They share the structures and the model of the water, whose errors aren't in that spread."}, {"model": "with no outer waters", "equation": "[Co(H₂O)₆]³⁺ + C₆H₄N₃⁻ ⇌ [Co(C₆H₅N₃)(OH)(H₂O)₄]²⁺ + H₂O", "known_error": "Against 553 binding constants that were measured, or follow from measured constants, ωB97M-V's values with no outer waters were 9.3 powers of ten off on average (185% of their mean size), with a mean error of +9.3. The other methods' average misses were: PBE0-D3(BJ) 10.0, r²SCAN-D4 10.1, LC-ωPBE-D3(BJ) 10.4, CCSD(T) 9.1 (on 188). Between like-charged cases that differ only in the ion or the ligand, the 2741 changes were off by 121% of their measured mean size, and 93% of the 1754 of a power of ten or more had the right sign. Within one oxidation state, the 2708 changes were off by 120% of their measured mean size, and 93% of the 1736 of a power of ten or more had the right sign. The check of ωB97M-V, whose marks were 2 powers of ten, 50% and 85%, was missed. For the 270 with a ligand that we class, like this one, as binding by one donor, the mean error was +6.9, with a standard deviation of 5.1. For the 51 with this case's charges, the mean error was +10.5, with a standard deviation of 5.4. For the 2 with this ion, the mean error was +27.5. Too few have this ligand to give an error for those.", "log₁₀ K of binding": {"ωB97M-V": 21.2, "PBE0-D3(BJ)": 22.6, "r²SCAN-D4": 23.0, "LC-ωPBE-D3(BJ)": 24.4}, "agreement": "The 4 methods agree in sign, and span 3.2, or 15% of ωB97M-V's value. They share the structures and the model of the water, whose errors aren't in that spread.", "in_another_continuum": {"ωB97M-V in C-PCM": 31.4}}], "free_energy's_parts_kJ_per_mol": {"ωB97M-V energy in a vacuum": -1553.7, "ωB97M-V SMD solvation": 1417.2, "B3LYP-D4 nuclear motion, with spin and symmetry": 15.7, "total with no outer waters": -120.9, "ωB97M-V change to the model with outer waters": 61.4, "total with 12 outer waters": -59.5}, "species": [{"species": "[Co(H₂O)₆]³⁺", "spin": "singlet", "spins_tried": ["singlet", "quintet"], "coordination_number": 6, "shape": "octahedral", "bonds_to_the_centre": [{"donor": "H₂O", "B3LYP-D4_lengths_Å": [1.91, 1.91, 1.911, 1.911, 1.911, 1.911], "ωB97M-V_bond_orders": [0.37, 0.37, 0.37, 0.37, 0.37, 0.36]}], "ωB97M-V_charges_e": {"Co": 1.54, "H₂O, on average": 0.24}, "most_positive_proton": {"on": "O", "ωB97M-V_charge_e": 0.46, "B3LYP-D4_bond_length_Å": 0.976}, "ωB97M-V_levels_eV": {"highest filled": -13.419, "lowest empty": -1.628}, "ωB97M-V_dipole_D": 0.04, "ωB97M-V_SMD_solvation_energy_kJ_per_mol": -2060.3, "B3LYP-D4_zero_point_energy_kJ_per_mol": 414.8, "B3LYP-D4_symmetric_stretch_of_the_bonds_to_the_centre_cm⁻¹": 479, "symmetry_number": 24, "searched": {"relaxations by the learned potential": 660, "constitutions ranked by DFT": 13, "forms that DFT began to relax": 17}, "other_forms": [{"form": "[Co(H₂O)₆]³⁺", "spin": "quintet", "shape": "octahedral", "donors": {"H₂O": 6}, "free_energy_above_it_with_no_outer_waters_kJ_per_mol": {"ωB97M-V": 48.0, "PBE0-D3(BJ)": 7.3, "r²SCAN-D4": 40.2, "LC-ωPBE-D3(BJ)": 44.9}}], "its_clusters_with_outer_waters": [{"hydrogen_bonds_given_to_the_outer_waters": 12, "hydrogen_bonds_taken_from_them": 1, "ωB97M-V_charge_on_them_e": 1.0, "B3LYP-D4_bonds_to_the_centre_Å": {"H₂O": [1.903, 1.908, 1.917, 1.922, 1.932, 1.935]}, "ωB97M-V_chemical_potential_less_that_with_no_outer_waters_kJ_per_mol": -106.9}, {"hydrogen_bonds_given_to_the_outer_waters": 12, "hydrogen_bonds_taken_from_them": 2, "ωB97M-V_charge_on_them_e": 1.0, "B3LYP-D4_bonds_to_the_centre_Å": {"H₂O": [1.906, 1.911, 1.916, 1.928, 1.935, 1.939]}, "ωB97M-V_chemical_potential_less_that_with_no_outer_waters_kJ_per_mol": -105.2}, {"hydrogen_bonds_given_to_the_outer_waters": 12, "hydrogen_bonds_taken_from_them": 0, "ωB97M-V_charge_on_them_e": 1.06, "B3LYP-D4_bonds_to_the_centre_Å": {"H₂O": [1.906, 1.91, 1.916, 1.918, 1.925, 1.927]}, "ωB97M-V_chemical_potential_less_that_with_no_outer_waters_kJ_per_mol": -120.7}]}, {"species": "C₆H₄N₃⁻", "spin": "singlet", "ωB97M-V_most_negative_donor's_charge_e": -0.39, "ωB97M-V_levels_eV": {"highest filled": -8.042, "lowest empty": 1.337}, "ωB97M-V_dipole_D": 9.48, "ωB97M-V_SMD_solvation_energy_kJ_per_mol": -246.2, "B3LYP-D4_zero_point_energy_kJ_per_mol": 244.1, "symmetry_number": 2, "searched": {"relaxations by the learned potential": 176, "constitutions ranked by DFT": 1, "forms that DFT began to relax": 2}, "its_clusters_with_outer_waters": [{"hydrogen_bonds_given_to_the_outer_waters": 0, "hydrogen_bonds_taken_from_them": 5, "ωB97M-V_charge_on_them_e": -0.36, "ωB97M-V_chemical_potential_less_that_with_no_outer_waters_kJ_per_mol": -1.6}, {"hydrogen_bonds_given_to_the_outer_waters": 0, "hydrogen_bonds_taken_from_them": 5, "ωB97M-V_charge_on_them_e": -0.35, "ωB97M-V_chemical_potential_less_that_with_no_outer_waters_kJ_per_mol": -9.4}, {"hydrogen_bonds_given_to_the_outer_waters": 0, "hydrogen_bonds_taken_from_them": 4, "ωB97M-V_charge_on_them_e": -0.36, "ωB97M-V_chemical_potential_less_that_with_no_outer_waters_kJ_per_mol": -2.5}]}, {"species": "[Co(C₆H₅N₃)(OH)(H₂O)₄]²⁺", "spin": "singlet", "spins_tried": ["singlet", "quintet"], "coordination_number": 6, "shape": "octahedral", "opposite_each_other": ["H₂O and H₂O", "H₂O and OH", "H₂O and ring N (like atom 1) of C₆H₅N₃"], "bonds_to_the_centre": [{"donor": "ring N (like atom 1) of C₆H₅N₃", "B3LYP-D4_lengths_Å": [1.912], "ωB97M-V_bond_orders": [0.43]}, {"donor": "OH", "B3LYP-D4_lengths_Å": [1.835], "ωB97M-V_bond_orders": [0.61]}, {"donor": "H₂O", "B3LYP-D4_lengths_Å": [1.929, 1.934, 1.959, 1.984], "ωB97M-V_bond_orders": [0.34, 0.33, 0.29, 0.24]}], "ωB97M-V_charges_e": {"Co": 1.45, "C₆H₅N₃": 0.31, "H₂O, on average": 0.19, "OH": -0.53}, "the_ligands'_movable_protons_are_on": {"ring N (like atom 1)": 1}, "most_positive_proton": {"on": "O", "ωB97M-V_charge_e": 0.45, "B3LYP-D4_bond_length_Å": 0.974}, "ωB97M-V_levels_eV": {"highest filled": -9.452, "lowest empty": -0.611}, "ωB97M-V_dipole_D": 13.36, "ωB97M-V_SMD_solvation_energy_kJ_per_mol": -858.6, "B3LYP-D4_zero_point_energy_kJ_per_mol": 599.6, "symmetry_number": 1, "searched": {"relaxations by the learned potential": 1100, "constitutions ranked by DFT": 74, "forms that DFT began to relax": 39}, "other_forms": [{"form": "[Co(C₆H₄N₃)(H₂O)₅]²⁺", "spin": "quintet", "shape": "octahedral", "donors": {"ring N (like atom 2) of C₆H₄N₃": 1, "H₂O": 5}, "free_energy_above_it_with_no_outer_waters_kJ_per_mol": {"ωB97M-V": -21.8, "PBE0-D3(BJ)": -37.9, "r²SCAN-D4": 36.1, "LC-ωPBE-D3(BJ)": -4.0}}, {"form": "[Co(C₆H₅N₃)(OH)(H₂O)₄]²⁺", "spin": "singlet", "shape": "octahedral", "donors": {"ring N (like atom 1) of C₆H₅N₃": 1, "H₂O": 4, "OH": 1}, "the_ligands'_movable_protons_are_on": {"ring N (like atom 1)": 1}, "free_energy_above_it_with_no_outer_waters_kJ_per_mol": {"ωB97M-V": 0.2, "PBE0-D3(BJ)": 0.1, "r²SCAN-D4": 0.2, "LC-ωPBE-D3(BJ)": -0.2}}, {"form": "[Co(C₆H₅N₃)(OH)(H₂O)₄]²⁺", "spin": "singlet", "shape": "octahedral", "donors": {"ring N (like atom 2) of C₆H₅N₃": 1, "H₂O": 4, "OH": 1}, "the_ligands'_movable_protons_are_on": {"ring N (like atom 1)": 1}, "free_energy_above_it_with_no_outer_waters_kJ_per_mol": {"ωB97M-V": 2.7, "PBE0-D3(BJ)": -0.3, "r²SCAN-D4": -0.4, "LC-ωPBE-D3(BJ)": 2.1}}], "B3LYP-D4_harmonic_wavenumbers_cm⁻¹": "53 70 102 154 172 179 200 204 210 218 222 225 228 246 261 268 305 315 330 346 409 423 442 451 462 491 559 581 603 615 618 654 657 662 681 705 762 775 790 796 801 808 841 887 918 984 992 1021 1037 1066 1136 1151 1205 1270 1315 1329 1378 1430 1432 1484 1545 1584 1586 1591 1604 1645 1678 3198 3208 3225 3246 3563 3692 3694 3695 3700 3767 3768 3769 3774 3785", "B3LYP-D4_atoms_Å": "Co 0.000 0.000 0.000; C 3.242 -2.391 -0.852; C 4.602 -2.738 -0.828; C 5.444 -1.832 -0.203; C 4.958 -0.628 0.376; C 3.616 -0.286 0.350; C 2.749 -1.197 -0.283; N 1.389 -1.213 -0.504; N 1.043 -2.294 -1.138; N 2.129 -3.005 -1.353; H 4.963 -3.665 -1.274; H 6.514 -2.046 -0.152; H 5.670 0.047 0.855; H 3.247 0.639 0.789; O -0.622 0.036 -1.826; O -1.179 -1.535 0.435; O 0.648 -0.049 1.822; O 1.014 1.501 -0.292; O -1.433 1.205 0.574; H 2.055 -3.900 -1.840; H -0.604 0.946 -2.175; H -1.540 -0.275 -1.929; H -1.002 -2.315 -0.123; H -2.132 -1.356 0.351; H 1.210 0.734 1.973; H -0.081 0.017 2.465; H 1.588 1.373 -1.063; H -2.265 1.093 0.080; H -1.138 2.116 0.389", "forms_compared_with_outer_waters": {"about": "Each is from its own search, and as DFT left it. Their free energies are by ωB97M-V and B3LYP-D4's vibrations, since the learned potential's were in doubt here.", "forms": [{"form": "[Co(C₆H₅N₃)(OH)(H₂O)₄]²⁺", "spin": "singlet", "shape": "octahedral", "donors": {"ring N (like atom 1) of C₆H₅N₃": 1, "H₂O": 4, "OH": 1}, "the_ligands'_movable_protons_are_on": {"ring N (like atom 1)": 1}, "free_energy_kJ_per_mol": 0}, {"form": "[Co(C₆H₄N₃)(H₂O)₅]²⁺", "spin": "quintet", "shape": "octahedral", "donors": {"ring N (like atom 2) of C₆H₄N₃": 1, "H₂O": 5}, "free_energy_kJ_per_mol": 33}]}, "its_clusters_with_outer_waters": [{"hydrogen_bonds_given_to_the_outer_waters": 10, "hydrogen_bonds_taken_from_them": 2, "ωB97M-V_charge_on_them_e": 0.58, "B3LYP-D4_bonds_to_the_centre_Å": {"ring N (like atom 1) of C₆H₅N₃": [1.921], "OH": [1.854], "H₂O": [1.926, 1.926, 1.958, 1.967]}, "ωB97M-V_chemical_potential_less_that_with_no_outer_waters_kJ_per_mol": -63.1}], "the_first_cluster's_B3LYP-D4_atoms_Å": "Co 0.000 0.000 0.000; C 3.377 -2.361 0.233; C 4.630 -2.721 0.757; C 5.120 -1.909 1.767; C 4.396 -0.781 2.242; C 3.162 -0.424 1.725; C 2.652 -1.241 0.697; N 1.490 -1.212 -0.040; N 1.475 -2.203 -0.878; N 2.583 -2.899 -0.738; H 5.175 -3.590 0.387; H 6.089 -2.139 2.215; H 4.832 -0.178 3.042; H 2.613 0.441 2.088; O 0.054 0.111 -1.922; O -1.203 -1.551 -0.119; O -0.041 -0.132 1.921; O 1.140 1.456 0.140; O -1.563 1.178 0.068; H 2.699 -3.731 -1.358; H 0.028 1.048 -2.264; H -0.660 -0.384 -2.406; H -1.298 -2.099 0.711; H -2.112 -1.300 -0.407; H 0.273 0.690 2.386; H -0.972 -0.267 2.251; H 1.746 1.500 -0.624; H -2.307 0.802 -0.461; H -1.411 2.102 -0.267; O -1.771 -1.284 -3.344; H -1.340 -2.168 -3.236; H -1.765 -1.091 -4.295; O 0.667 3.712 1.261; H 1.457 4.271 1.202; H 0.899 2.840 0.785; O 0.141 2.618 -2.838; H -0.257 2.813 -3.699; H -0.354 3.154 -2.171; O 0.517 2.049 3.406; H 1.352 2.043 3.898; H 0.593 2.786 2.749; O -1.775 1.416 4.819; H -0.972 1.753 4.355; H -2.371 2.178 4.886; O -0.314 -3.522 -2.688; H 0.164 -2.998 -2.004; H -0.892 -4.118 -2.186; O 2.797 2.010 -2.156; H 3.047 1.218 -2.656; H 1.943 2.292 -2.549; O -2.460 -0.492 3.031; H -2.327 0.198 3.735; H -3.190 -0.171 2.480; O -3.329 -0.368 -1.304; H -2.995 -0.686 -2.175; H -4.283 -0.530 -1.282; O 2.275 -4.863 -2.663; H 2.218 -5.791 -2.388; H 1.348 -4.589 -2.831; O -1.157 3.734 -0.724; H -1.902 4.354 -0.694; H -0.544 3.980 0.014; O -1.525 -2.953 2.124; H -2.197 -3.647 2.048; H -1.948 -2.235 2.641"}], "run_times": ["a search by a learned potential (OrbMol-v2, with a cheap continuum), with single points by B3LYP-D4 in C-PCM water in PySCF, 5 runs (3 to 22 atoms): 18 to 264 s each on 8 vCPUs (AMD EPYC, Intel Xeon).", "relaxation of the likeliest forms by B3LYP-D4 in C-PCM water, in PySCF, 3 runs (19 to 22 atoms): 275 to 1,758 s each on 8 vCPUs (AMD EPYC).", "a search by a learned potential (OrbMol-v2, with a cheap continuum), with single points and forces by B3LYP-D4 in C-PCM water in PySCF, 2 runs (19 to 22 atoms): 164 to 207 s each on 8 vCPUs (AMD EPYC, Intel Xeon).", "relaxation of the likeliest forms by B3LYP-D4 in C-PCM water, in PySCF, 2 runs (3 to 13 atoms): 17 to 59 s each on 4 vCPUs (AMD EPYC).", "vibrations by B3LYP-D4 in C-PCM water, in PySCF, 2 runs (3 to 13 atoms): 5 to 371 s each on 4 vCPUs (AMD EPYC).", "def2-TZVPD single points in PySCF, in four functionals in SMD water, and in ωB97M-V also in C-PCM and a vacuum, 11 runs (3 to 22 atoms): 11 to 911 s each on 4 vCPUs (AMD EPYC, Intel Xeon).", "vibrations by B3LYP-D4 in C-PCM water, in PySCF, 5 runs (19 to 29 atoms): 277 to 1,782 s each on 16 vCPUs (AMD EPYC, Intel Xeon).", "a search of outer waters by a learned potential (OrbMol-v2, with a cheap continuum), 8 runs (49 to 65 atoms): 922 to 1,899 s each on 32 vCPUs (AMD EPYC).", "relaxation with outer waters by B3LYP-D4 in C-PCM water, in PySCF, 6 runs (49 to 55 atoms): 421 to 1,268 s each on 16 vCPUs (AMD EPYC, Intel Xeon).", "vibrations with outer waters by B3LYP-D4 in C-PCM water, in PySCF, 22 runs (49 to 65 atoms): 1,008 to 8,352 s each on 32 vCPUs (AMD EPYC, Intel Xeon).", "def2-TZVPD single points in PySCF, in three functionals in SMD water, 6 runs (49 to 55 atoms): 663 to 1,646 s each on 16 vCPUs (AMD EPYC).", "a search by a learned potential (OrbMol-v2, with a cheap continuum), with single points by B3LYP-D4 in C-PCM water in PySCF (29 atoms): 959 s on 16 vCPUs (AMD EPYC).", "relaxation of the likeliest forms by B3LYP-D4 in C-PCM water, in PySCF, 5 runs (29 atoms): 845 to 4,350 s each on 16 vCPUs (AMD EPYC, Intel Xeon).", "a search by a learned potential (OrbMol-v2, with a cheap continuum), with single points and forces by B3LYP-D4 in C-PCM water in PySCF, 3 runs (29 to 32 atoms): 949 to 2,422 s each on 16 vCPUs (AMD EPYC).", "a search by a learned potential (OrbMol-v2, with a cheap continuum and a closed-shell stand-in for the centre), with single points and forces by B3LYP-D4 in C-PCM water in PySCF (29 atoms): 1,714 s on 16 vCPUs (AMD EPYC).", "def2-TZVPD single points in PySCF, in four functionals in SMD water, and in ωB97M-V also in C-PCM and a vacuum, 10 runs (29 atoms): 1,162 to 2,295 s each on 8 vCPUs (AMD EPYC, Intel Xeon).", "vibrations by B3LYP-D4 in C-PCM water, in PySCF (29 atoms): 736 s on 32 vCPUs (AMD EPYC).", "relaxation with outer waters by B3LYP-D4 in C-PCM water, in PySCF, 2 runs (65 atoms): 1,657 to 2,183 s each on 32 vCPUs (AMD EPYC).", "def2-TZVPD single points in PySCF, in three functionals in SMD water, 2 runs (65 atoms): 1,207 to 3,760 s each on 32 vCPUs (AMD EPYC)."]}